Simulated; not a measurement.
{"formula": "SbH3F8", "space_group": "P2_1", "property": "Bader charges", "method": {"name": "r²SCAN+rVV10, with Bader's analysis of the density", "program": "our DFT code", "known_error": "In our tests on over 100 crystals, our DFT code's and VASP's mean charges of an element differed by 0.01 e in the median, and by about 0.3 e at most, in perchlorates, where our DFT code's match a calculation with all the electrons."}, "notes": ["Sites are numbered by element in the order of the structure's list, and are given only where an element's atoms differ by 0.05 e or more.", "A Bader charge is not an oxidation state: in a salt it's usually smaller, and in an alloy it also counts how the atoms share the space.", "Our own script averages the atoms' charges, and gives any maximum of the density on a bond between two like atoms of a non-metal or metalloid to those atoms.", "The values leave out spin–orbit coupling.", "The remaining notes are on the crystal's structure and ground state.", "In a crystal of molecules, the gap in r²SCAN+rVV10 was typically 35 to 45% narrower than by G₀W₀ in our tests."], "caution": "The crystal's structure or ground state is in some doubt; see the notes after the results.", "structure": {"cell": {"a": 4.915, "b": 11.159, "c": 5.292, "beta": 114.21}, "sites": [["Sb", "2a", 0.1649, 0, 0.2372], ["H", "2a", 0.2365, 0.2792, 0.7997], ["H", "2a", 0.2551, 0.8256, 0.6792], ["H", "2a", 0.3912, 0.1885, 0.5895], ["F", "2a", -0.0554, 0.8553, 0.1029], ["F", "2a", 0.0939, 0.5948, 0.0494], ["F", "2a", 0.084, 0.7821, 0.6574], ["F", "2a", 0.0311, 0.5326, 0.5347], ["F", "2a", 0.4078, 0.1498, 0.408], ["F", "2a", 0.4014, 0.2276, 0.8081], ["F", "2a", 0.4535, 0.9127, 0.534], ["F", "2a", 0.4021, 0.9774, 0.0412]], "relaxed_in": "r²SCAN+rVV10", "starting_structure": "a calculated one from the Alexandria database"}, "values": {"mean_charges_e": {"Sb": 3.39, "H": 0.76, "F": -0.71}, "charges_of_unlike_sites_e": {"F1": -0.72, "F2": -0.67, "F3": -0.75, "F4": -0.68, "F5": -0.72, "F6": -0.74, "F7": -0.7, "F8": -0.69}, "mean_basin_volumes_Å3": {"Sb": 8.3, "H": 1.0, "F": 15.1}}, "ground_state": {"method": "r²SCAN+rVV10", "program": "our DFT code", "energy_above_hull_meV_per_atom": 20, "magnetic_order": "none"}, "notes_on_the_results": {"notes": ["The remaining notes are on the crystal's structure and ground state.", "The crystal's relaxation moved far from the starting structure."]}, "run_times": {"this_property": ["Our DFT code, r²SCAN+rVV10 single point with Bader charges (24 atoms, 168 k-points): 25 s on 16 vCPUs (Intel Xeon)."]}}